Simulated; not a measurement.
{"formula": "Sc2ZrZn3", "space_group": "P4/mmm", "property": "magnetic moments under pressure", "method": {"name": "r²SCAN, from cells of slightly less and more volume with the shape and atoms relaxed, at 0 K", "program": "dft", "known_error": "In our tests of r²SCAN on three strongly magnetic metals, the net moment's fall with pressure was within 12% of the measured one in two of them, but three times too small in YFe₂, and in 29 crystals whose d ln m/d ln V was 1 or more, another meta-GGA found no magnetic order in half, and typically differed by a factor of two in the rest."}, "caution": "The crystal's structure or ground state is in some doubt; see the notes after the results.", "values": {"log_moment_slope_with_log_volume": 0.78, "hydrostatic_bulk_modulus_GPa": 91.3}, "structure": {"cell": {"a": 3.322, "c": 10.01}, "sites": [["Sc", "2g", 0, 0, 0.3333], ["Zr", "1a", 0, 0, 0], ["Zn", "1d", 0.5, 0.5, 0.5], ["Zn", "2h", 0.5, 0.5, 0.1688]], "relaxed_in": "r²SCAN", "starting_structure": "a calculated one from the Alexandria database"}, "ground_state": {"method": "r²SCAN", "program": "dft", "energy_above_hull_meV_per_atom": 7, "magnetic_order": "ferromagnetic"}, "notes_on_the_results": {"notes": ["With 2% less and more volume (steps of 0.02 in ln V), and the shape and atoms relaxed, in the same magnetic order, the pressure changes by +1.90 and −1.75 GPa, which is a bulk modulus of 91.3 GPa. Each 1% of volume changes a by 0.34% and c by 0.33%.", "The integral of the spin density's size, which is 0.10 μB per atom, changes by −1.50% when squeezed and by +1.60% when stretched, so d ln m/d ln V is 0.78. The net moment changes by −0.003 and +0.004 μB per formula unit.", "The remaining notes are on the crystal's structure and ground state.", "DFT often gives a metal weak moments that the real one lacks, so this one's may not be real."]}, "run_times": {"this_property": ["r²SCAN relaxation in a fixed cell, 7 runs (6 atoms, 768 k-points, spin-polarised): from 10 s (1 step) to 19 s (4 steps) on 16 vCPUs (AMD EPYC), summing to 98 s."]}}